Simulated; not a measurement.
{"formula": "FePt12Al3", "space_group": "P4/mmm", "property": "Bader charges", "method": {"name": "r²SCAN, with Bader's analysis of the density", "program": "our DFT code", "known_error": "In our tests on over 100 crystals, our DFT code's and VASP's mean charges of an element differed by 0.01 e in the median, and by about 0.3 e at most, in perchlorates, where our DFT code's match a calculation with all the electrons."}, "notes": ["Sites are numbered by element in the order of the structure's list, and are given only where an element's atoms differ by 0.05 e or more.", "A Bader charge is not an oxidation state: in a salt it's usually smaller, and in an alloy it also counts how the atoms share the space.", "Our own script averages the atoms' charges, and gives any maximum of the density on a bond between two like atoms of a non-metal or metalloid to those atoms.", "Electrons between the atoms, as in an electride, count as an atom's unless the density has a maximum there.", "The values leave out spin–orbit coupling.", "The remaining notes are on the crystal's structure and ground state.", "r²SCAN puts the magnetic metals Cr, Fe and Co too low in energy beside many of their compounds, so one that has been made can seem unstable, most of all where that element is among its competing phases.", "r²SCAN can give a metal moments that are too large, or that the real one lacks, and can choose the wrong order."], "values": {"mean_charges_e": {"Fe": 1.05, "Pt": -0.63, "Al": 2.17}, "charges_of_unlike_sites_e": {"Pt1": -0.36, "Pt2": -0.73, "Pt3": -0.72, "Pt4": -0.53, "Pt5": -0.73}, "mean_basin_volumes_Å3": {"Fe": 9.5, "Pt": 17.5, "Al": 5.1}}, "structure": {"cell": {"a": 3.888, "c": 15.554}, "sites": [["Fe", "1a", 0, 0, 0], ["Pt", "1c", 0.5, 0.5, 0], ["Pt", "1d", 0.5, 0.5, 0.5], ["Pt", "2h", 0.5, 0.5, 0.25], ["Pt", "4i", 0, 0.5, 0.1249], ["Pt", "4i", 0, 0.5, 0.3749], ["Al", "1b", 0, 0, 0.5], ["Al", "2g", 0, 0, 0.2506]], "relaxed_in": "r²SCAN", "starting_structure": "a calculated one from the Alexandria database"}, "ground_state": {"method": "r²SCAN", "program": "our DFT code", "energy_above_hull_meV_per_atom": 12, "magnetic_order": "antiferromagnetic"}, "run_times": {"this_property": ["Our DFT code, r²SCAN single point with Bader charges (32 atoms, 396 k-points, spin-polarised): 2.5 min on 16 vCPUs (AMD EPYC)."]}}